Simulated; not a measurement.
{"formula": "BiSCl", "space_group": "Pnma", "property": "relaxed structure and ground state", "method": {"name": "rev-vdW-DF2", "program": "VASP 6.6.1", "in_general": "The crystal is relaxed with density functional theory in VASP, a plane-wave PAW code, using rev-vdW-DF2, a nonlocal van der Waals functional, with spin. DFT starts from a learned potential's guess (PET-MAD or PET-OMat) where that lies near the starting structure, and from the starting structure too where the guess goes far. A few collinear magnetic orders are tried wherever a moment survives, and the relaxation keeps the starting symmetry unless such an order lowers it. All this is at 0 K, for perfectly ordered crystals, without zero-point energy, spin–orbit coupling or a Hubbard U. VASP gives the energies, forces and stresses, and our own optimiser moves the atoms and the cell, with the stress corrected for the finite cutoff.", "caveats": ["Spin–orbit coupling, which is left out, may narrow this gap. In our tests on 266 insulators with bismuth, pooled over methods from PBE and r²SCAN to hybrids and G₀W₀, it took 0.45 eV off the gap in the median, and up to 1.7."]}, "structure": {"cell": {"a": 7.812, "b": 4.001, "c": 9.918}, "sites": [["Bi", "4c", 0.1418, 0.25, 0.1342], ["S", "4c", 0.3208, 0.25, 0.4497], ["Cl", "4c", 0.0179, 0.25, 0.6898]], "relaxed_in": "rev-vdW-DF2", "starting_structure": "a measured one from the Crystallography Open Database", "before_relaxation": {"space_group": "Pnma", "cell": {"a": 7.751, "b": 3.995, "c": 9.992}, "sites": [["Bi", "4c", 0.1397, 0.25, 0.1323], ["S", "4c", 0.3214, 0.25, 0.4514], ["Cl", "4c", 0.0194, 0.25, 0.6927]]}}, "values": {"volume_Å3_per_atom": 25.83, "density_g_per_cm3": 5.92, "formation_energy_eV_per_atom": -0.767, "band_gap_eV": 1.77, "least_direct_gap_eV": 1.86, "magnetic_order": "none"}, "measured": ["Measured at an unlisted temperature: a = 7.751 Å, b = 3.995 Å and c = 9.992 Å (Voutsas and Rentzeperis, Zeitschrift für Kristallographie 152, 109, 1980; COD 8103601). The relaxed volume is 0.2% larger. In the measured cell, the relaxed fractional coordinates put every atom within 0.04 Å of its measured place."], "notes_on_the_results": {"notes": ["Relaxed BiSCl: space group Pnma, 12 atoms in the primitive cell, 25.83 Å³ per atom, 5.92 g/cm³", "Neighbours: Bi has 4 S (1 at 2.64, 2 at 2.73 and 1 at 3.43 Å) and 4 Cl (2 at 2.93 and 2 at 3.37 Å). S has 4 Bi (1 at 2.64, 2 at 2.73 and 1 at 3.43 Å). Cl has 4 Bi (2 at 2.93 and 2 at 3.37 Å, the nearest two 86° apart). The shortest Bi–Bi distance is 4.00 Å.", "The strongest bonds, judged by their lengths, form chains, and the shortest contact between those is S–Cl at 3.36 Å.", "Formation energy: −0.767 eV per atom, from rhombohedral Bi (space group R-3m), orthorhombic S₈ (space group Fddd) and Cl₂ molecules.", "Magnetism: no moments survive from a start with parallel spins.", "Band gap (rev-vdW-DF2): 1.77 eV, indirect, from a point near k = (0, 0.17, 0) to Γ. At their nearest, the two edges' k-points lie 0.26 Å⁻¹ apart. The least direct gap is 1.86 eV, at Γ. Spin–orbit coupling, which is left out, may narrow this gap. In our tests on 266 insulators with bismuth, pooled over methods from PBE and r²SCAN to hybrids and G₀W₀, it took 0.45 eV off the gap in the median, and up to 1.7. Here k is in the reciprocal axes of the conventional cell."]}, "run_times": {"this_calculation": ["VASP, rev-vdW-DF2 single point (12 atoms, 16 k-points, spin-polarised, light settings): 65 s on 16 vCPUs (AMD EPYC).", "The learned potential PET-OMat, finite-difference Hessian to precondition DFT's relaxation, 2 runs (12 atoms): 11 s each on 4 vCPUs (AMD EPYC).", "VASP, rev-vdW-DF2 relaxation, 2 runs (12 atoms): 5.2 min (72 k-points, 3 steps) and 7.5 min (16 k-points, 8 steps) on 16 vCPUs (AMD EPYC).", "VASP, rev-vdW-DF2 single point with band energies (12 atoms, 36 k-points, bands at 99 k-points): 2.9 min on 16 vCPUs (AMD EPYC).", "Together these used 4.5 vCPU-hours."]}}